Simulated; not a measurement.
{"series": "Responses to fields and strains: Fluorite oxides with 2 Er on cation sites and 1 anion vacancy, in a cell of 32 formula units, stress-free", "what_changes": "the host", "about": "These values are gathered from the members' own records, and the series may have further members that aren't given here. A pair of members is compared in the methods that have both. The methods disagree on it if two put it in opposite orders, each by more than any stated margin, and it's otherwise too close to tell if one is within that margin. Signs are counted likewise. A percentage is null where the mean size is within the margin. Agreement between methods doesn't show that they're right.", "quantities": [{"quantity": "the polar phase's mean static permittivity", "methods_and_checks": ["DFT, for one domain at 0 K, from structures that the learned potential PET-MAD proposed. Each functional has its own relaxations. Against measurements, the static permittivity of stress-free cells in r²SCAN+rVV10 had errors of −31 to +145% (8 values) in HfO2 and its alloys and −11 to +27% (6 values) in ZrO2 and its alloys."], "members": [{"member": "HfO2", "r²SCAN+rVV10": 20.9, "r²SCAN": 21.6, "PBEsol": 22.2, "LDA": 21.1, "HSE06": 20.9}, {"member": "Hf0.5Zr0.5O2", "r²SCAN+rVV10": 22.8, "r²SCAN": 23.5, "PBEsol": 24.1, "LDA": 22.7, "HSE06": 22.6}, {"member": "ZrO2", "r²SCAN+rVV10": 25.2, "r²SCAN": 25.9, "PBEsol": 26.4, "LDA": 24.9, "HSE06": 25.0}], "agreement": {"margin": 0.2, "all methods": {"on_each_member's_sign": {"agree": 3, "disagree": 0}, "on_each_pair's_order": {"agree": 3, "disagree": 0}}, "r²SCAN against r²SCAN+rVV10": {"on_each_member's_sign": {"agree": 3, "disagree": 0}, "on_each_pair's_order": {"agree": 3, "disagree": 0}, "mean_difference": 0.7, "mean_absolute_difference_as_percent_of_the_mean_size": 3.0, "mean_absolute_difference_in_changes_between_members_as_percent_of_their_mean_size": 0.0}, "PBEsol against r²SCAN+rVV10": {"on_each_member's_sign": {"agree": 3, "disagree": 0}, "on_each_pair's_order": {"agree": 3, "disagree": 0}, "mean_difference": 1.27, "mean_absolute_difference_as_percent_of_the_mean_size": 5.5, "mean_absolute_difference_in_changes_between_members_as_percent_of_their_mean_size": 2.3}, "LDA against r²SCAN+rVV10": {"on_each_member's_sign": {"agree": 3, "disagree": 0}, "on_each_pair's_order": {"agree": 3, "disagree": 0}, "mean_difference": -0.0667, "mean_absolute_difference_as_percent_of_the_mean_size": 0.9, "mean_absolute_difference_in_changes_between_members_as_percent_of_their_mean_size": 11.6}, "HSE06 against r²SCAN+rVV10": {"on_each_member's_sign": {"agree": 3, "disagree": 0}, "on_each_pair's_order": {"agree": 3, "disagree": 0}, "mean_difference": -0.133, "mean_absolute_difference_as_percent_of_the_mean_size": 0.6, "mean_absolute_difference_in_changes_between_members_as_percent_of_their_mean_size": 4.7}}}, {"quantity": "the polar phase's e33, in C/m²", "methods_and_checks": ["DFT, for one domain at 0 K, from structures that the learned potential PET-MAD proposed. Each functional has its own relaxations. Signs are for an axis along the polarisation, as counted from the fluorite structure. This quantity wasn't checked against measurements in HfO2 or ZrO2."], "members": [{"member": "HfO2", "r²SCAN+rVV10": -1.33, "r²SCAN": -1.2, "PBEsol": -1.25, "LDA": -1.39, "HSE06": -1.19}, {"member": "Hf0.5Zr0.5O2", "r²SCAN+rVV10": -1.41, "r²SCAN": -1.23, "PBEsol": -1.31, "LDA": -1.5, "HSE06": -1.19}, {"member": "ZrO2", "r²SCAN+rVV10": -1.5, "r²SCAN": -1.29, "PBEsol": -1.38, "LDA": -1.61, "HSE06": -1.19}], "agreement": {"margin": 0.015, "all methods": {"on_each_member's_sign": {"agree": 3, "disagree": 0}, "on_each_pair's_order": {"agree": 0, "disagree": 0, "too_close_to_tell": 3}}, "r²SCAN against r²SCAN+rVV10": {"on_each_member's_sign": {"agree": 3, "disagree": 0}, "on_each_pair's_order": {"agree": 3, "disagree": 0}, "mean_difference": 0.173, "mean_absolute_difference_as_percent_of_the_mean_size": 12.3, "mean_absolute_difference_in_changes_between_members_as_percent_of_their_mean_size": 47.1}, "PBEsol against r²SCAN+rVV10": {"on_each_member's_sign": {"agree": 3, "disagree": 0}, "on_each_pair's_order": {"agree": 3, "disagree": 0}, "mean_difference": 0.1, "mean_absolute_difference_as_percent_of_the_mean_size": 7.1, "mean_absolute_difference_in_changes_between_members_as_percent_of_their_mean_size": 23.5}, "LDA against r²SCAN+rVV10": {"on_each_member's_sign": {"agree": 3, "disagree": 0}, "on_each_pair's_order": {"agree": 3, "disagree": 0}, "mean_difference": -0.0867, "mean_absolute_difference_as_percent_of_the_mean_size": 6.1, "mean_absolute_difference_in_changes_between_members_as_percent_of_their_mean_size": 29.4}, "HSE06 against r²SCAN+rVV10": {"on_each_member's_sign": {"agree": 3, "disagree": 0}, "on_each_pair's_order": {"agree": 0, "disagree": 0, "too_close_to_tell": 3}, "mean_difference": 0.223, "mean_absolute_difference_as_percent_of_the_mean_size": 15.8, "mean_absolute_difference_in_changes_between_members_as_percent_of_their_mean_size": 100.0}}}, {"quantity": "the polar phase's d33 with its plane clamped, in pm/V", "methods_and_checks": ["DFT, for one domain at 0 K, from structures that the learned potential PET-MAD proposed. Each functional has its own relaxations. Signs are for an axis along the polarisation, as counted from the fluorite structure. This quantity wasn't checked against measurements in HfO2 or ZrO2."], "members": [{"member": "HfO2", "r²SCAN+rVV10": -3.39, "r²SCAN": -3.04, "PBEsol": -3.32, "LDA": -3.55, "HSE06": -2.98}, {"member": "Hf0.5Zr0.5O2", "r²SCAN+rVV10": -3.74, "r²SCAN": -3.24, "PBEsol": -3.59, "LDA": -3.96, "HSE06": -3.02}, {"member": "ZrO2", "r²SCAN+rVV10": -4.06, "r²SCAN": -3.45, "PBEsol": -3.85, "LDA": -4.32, "HSE06": -3.08}], "agreement": {"margin": 0.05, "all methods": {"on_each_member's_sign": {"agree": 3, "disagree": 0}, "on_each_pair's_order": {"agree": 2, "disagree": 0, "too_close_to_tell": 1}}, "r²SCAN against r²SCAN+rVV10": {"on_each_member's_sign": {"agree": 3, "disagree": 0}, "on_each_pair's_order": {"agree": 3, "disagree": 0}, "mean_difference": 0.487, "mean_absolute_difference_as_percent_of_the_mean_size": 13.0, "mean_absolute_difference_in_changes_between_members_as_percent_of_their_mean_size": 38.8}, "PBEsol against r²SCAN+rVV10": {"on_each_member's_sign": {"agree": 3, "disagree": 0}, "on_each_pair's_order": {"agree": 3, "disagree": 0}, "mean_difference": 0.143, "mean_absolute_difference_as_percent_of_the_mean_size": 3.8, "mean_absolute_difference_in_changes_between_members_as_percent_of_their_mean_size": 20.9}, "LDA against r²SCAN+rVV10": {"on_each_member's_sign": {"agree": 3, "disagree": 0}, "on_each_pair's_order": {"agree": 3, "disagree": 0}, "mean_difference": -0.213, "mean_absolute_difference_as_percent_of_the_mean_size": 5.7, "mean_absolute_difference_in_changes_between_members_as_percent_of_their_mean_size": 14.9}, "HSE06 against r²SCAN+rVV10": {"on_each_member's_sign": {"agree": 3, "disagree": 0}, "on_each_pair's_order": {"agree": 2, "disagree": 0, "too_close_to_tell": 1}, "mean_difference": 0.703, "mean_absolute_difference_as_percent_of_the_mean_size": 18.9, "mean_absolute_difference_in_changes_between_members_as_percent_of_their_mean_size": 85.1}}}, {"quantity": "the tetragonal phase's mean static permittivity", "methods_and_checks": ["DFT, for one domain at 0 K, from structures that the learned potential PET-MAD proposed. Each functional has its own relaxations. Against measurements, the static permittivity of stress-free cells in r²SCAN+rVV10 had errors of −31 to +145% (8 values) in HfO2 and its alloys and −11 to +27% (6 values) in ZrO2 and its alloys."], "members": [{"member": "HfO2", "note": "In r²SCAN and HSE06 the tetragonal cell has distorted with the cell's own period, and only 53% of the Hf and Zr that could have eight bonds keep them. That can halve its permittivity. The other methods are in a less distorted form. The tetragonal phase's ions don't respond linearly to fields of ±1 MV/cm in r²SCAN+rVV10, so its linear values may hold only for much smaller ones.", "r²SCAN+rVV10": 57.3, "r²SCAN": 39.7, "PBEsol": 60.0, "LDA": 42.3, "HSE06": 36.7}, {"member": "Hf0.5Zr0.5O2", "r²SCAN+rVV10": 46.4, "r²SCAN": 59.1, "PBEsol": 49.3, "LDA": 38.6, "HSE06": 50.3}, {"member": "ZrO2", "r²SCAN+rVV10": 40.9, "r²SCAN": 46.6, "PBEsol": 43.4, "LDA": 35.8, "HSE06": 43.5}], "agreement": {"margin": 0.4, "all methods": {"on_each_member's_sign": {"agree": 3, "disagree": 0}, "on_each_pair's_order": {"agree": 1, "disagree": 2}}, "r²SCAN against r²SCAN+rVV10": {"on_each_member's_sign": {"agree": 3, "disagree": 0}, "on_each_pair's_order": {"agree": 1, "disagree": 2}, "mean_difference": 0.267, "mean_absolute_difference_as_percent_of_the_mean_size": 24.9, "mean_absolute_difference_in_changes_between_members_as_percent_of_their_mean_size": 184.8}, "PBEsol against r²SCAN+rVV10": {"on_each_member's_sign": {"agree": 3, "disagree": 0}, "on_each_pair's_order": {"agree": 3, "disagree": 0}, "mean_difference": 2.7, "mean_absolute_difference_as_percent_of_the_mean_size": 5.6, "mean_absolute_difference_in_changes_between_members_as_percent_of_their_mean_size": 2.4}, "LDA against r²SCAN+rVV10": {"on_each_member's_sign": {"agree": 3, "disagree": 0}, "on_each_pair's_order": {"agree": 3, "disagree": 0}, "mean_difference": -9.3, "mean_absolute_difference_as_percent_of_the_mean_size": 19.3, "mean_absolute_difference_in_changes_between_members_as_percent_of_their_mean_size": 60.4}, "HSE06 against r²SCAN+rVV10": {"on_each_member's_sign": {"agree": 3, "disagree": 0}, "on_each_pair's_order": {"agree": 1, "disagree": 2}, "mean_difference": -4.7, "mean_absolute_difference_as_percent_of_the_mean_size": 18.7, "mean_absolute_difference_in_changes_between_members_as_percent_of_their_mean_size": 149.4}}}, {"quantity": "the monoclinic phase's mean static permittivity", "methods_and_checks": ["DFT, for one domain at 0 K, from structures that the learned potential PET-MAD proposed. Each functional has its own relaxations. Against measurements, the static permittivity of stress-free cells in r²SCAN+rVV10 had errors of −31 to +145% (8 values) in HfO2 and its alloys and −11 to +27% (6 values) in ZrO2 and its alloys."], "members": [{"member": "HfO2", "r²SCAN+rVV10": 16.9, "r²SCAN": 17.3, "PBEsol": 17.9, "LDA": 17.1, "HSE06": 16.7}, {"member": "Hf0.5Zr0.5O2", "r²SCAN+rVV10": 18.1, "r²SCAN": 18.5, "PBEsol": 19.0, "LDA": 18.0, "HSE06": 17.8}, {"member": "ZrO2", "r²SCAN+rVV10": 19.2, "r²SCAN": 19.7, "PBEsol": 20.1, "LDA": 19.0, "HSE06": 18.9}], "agreement": {"margin": 0.2, "all methods": {"on_each_member's_sign": {"agree": 3, "disagree": 0}, "on_each_pair's_order": {"agree": 3, "disagree": 0}}, "r²SCAN against r²SCAN+rVV10": {"on_each_member's_sign": {"agree": 3, "disagree": 0}, "on_each_pair's_order": {"agree": 3, "disagree": 0}, "mean_difference": 0.433, "mean_absolute_difference_as_percent_of_the_mean_size": 2.4, "mean_absolute_difference_in_changes_between_members_as_percent_of_their_mean_size": 4.3}, "PBEsol against r²SCAN+rVV10": {"on_each_member's_sign": {"agree": 3, "disagree": 0}, "on_each_pair's_order": {"agree": 3, "disagree": 0}, "mean_difference": 0.933, "mean_absolute_difference_as_percent_of_the_mean_size": 5.2, "mean_absolute_difference_in_changes_between_members_as_percent_of_their_mean_size": 4.3}, "LDA against r²SCAN+rVV10": {"on_each_member's_sign": {"agree": 3, "disagree": 0}, "on_each_pair's_order": {"agree": 3, "disagree": 0}, "mean_difference": -0.0333, "mean_absolute_difference_as_percent_of_the_mean_size": 0.9, "mean_absolute_difference_in_changes_between_members_as_percent_of_their_mean_size": 17.4}, "HSE06 against r²SCAN+rVV10": {"on_each_member's_sign": {"agree": 3, "disagree": 0}, "on_each_pair's_order": {"agree": 3, "disagree": 0}, "mean_difference": -0.267, "mean_absolute_difference_as_percent_of_the_mean_size": 1.5, "mean_absolute_difference_in_changes_between_members_as_percent_of_their_mean_size": 4.3}}}]}